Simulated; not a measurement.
{"formula": "BaYAgSe3", "space_group": "Cmcm", "property": "point defect", "of": {"defect": "F on Se's site", "site": ["Se", "8f", 0, 0.3629, 0.0494]}, "method": {"name": "r²SCAN+rVV10 supercell at one k-point, searched from several starting structures in PBEsol, corrected for its size, and set against HSE06's band edges", "program": "VASP 6.6.1, with our DFT code for the band edges and the permittivity, and pydefect 0.10.1 for the correction", "known_error": "Twenty donors' levels were 0.15 eV from measured ones on average, but the seven deeper than 0.1 eV were 0.4 off and the worst 1.4; formation energies were 0.5 eV off for Schottky and Frenkel pairs, nearly all in halides, and a like calculation of neutral oxygen vacancies was 0.8 eV off."}, "notes": ["F₂ is taken as no richer than at 1000 K and 1 bar, and all else is at 0 K.", "Only the nearest neighbours are listed, so longer bonds may be left out.", "The remaining notes are on the crystal's structure and ground state.", "r²SCAN+rVV10 puts Cu's and Ag's filled d levels too high, so such a compound's gap is typically 0.6 to 1.1 eV too narrow, and can close."], "caution": "Some of these results are doubtful; see the notes after them.", "structure": {"cell": {"a": 4.253, "b": 14.098, "c": 10.678}, "sites": [["Ag", "4c", 0, 0.4682, 0.25], ["Ba", "4c", 0, 0.7503, 0.25], ["Y", "4a", 0, 0, 0], ["Se", "4c", 0, 0.0787, 0.25], ["Se", "8f", 0, 0.3629, 0.0494]], "relaxed_in": "r²SCAN+rVV10", "starting_structure": "a measured one from the Crystallography Open Database"}, "values": {"host_band_gap_eV": 2.07, "stable_charges": [1, -1], "transition_levels": [{"charges": "+1/-1", "above_valence_band_eV": 1.84, "below_conduction_band_eV": 0.23}], "formation_energy_with_fermi_level_at_valence_band_top_eV": {"+1": 0.92, "-1": 4.6}, "formation_energy_with_fermi_level_in_mid_gap_eV": 1.96, "growth_for_these_energies": {"favours_the_defect": "most", "chemical_potentials_from_elements_at_0_K_eV": {"F": -4.52, "Se": -0.74}, "in_equilibrium_with": ["elemental Ag", "solid BaSe from the Materials Project", "solid BaY₂Se₄ from the Materials Project", "solid YF₃ from the Materials Project"]}}, "ground_state": {"method": "r²SCAN+rVV10", "program": "our DFT code", "energy_above_hull_meV_per_atom": 0, "magnetic_order": "none"}, "notes_on_the_results": {"notes": ["Charges from +1 to −1 were calculated, in a supercell of 48 atoms whose images lie 9.5 Å apart. There, at one mean-value k-point, away from Γ, VASP relaxed ten defect structures with PBEsol, and then, with r²SCAN+rVV10, the best at each charge that the defect held. A relaxation stops, often at its first step in the second functional, once it is predicted to gain under 4 meV more in the first or 8 meV in the second, and that gain is counted. One that runs out of steps may have up to 50 meV left. The size correction (after Kumagai and Oba) uses a static permittivity of 12.8 to 16.5 by axis. Of two sites it is on the one that is lowest at a charge of +1, by 0.22 eV in PBEsol. Its other charges were started only there, and on another site its levels may differ.", "Aligned by the mean electrostatic potential, HSE06's valence-band top lies 0.32 eV below r²SCAN+rVV10's, and its conduction-band bottom 0.15 eV above r²SCAN+rVV10's, whose gap is 1.60 eV with the supercell's settings. Unless it is said below, a deep level stays put while those edges move, so its depth changes by that edge's shift.", "The level (+1/−1) takes more than one electron at once (negative U), and there the charge 0 lies 0.19 eV higher by a hydrogen-like estimate.", "At a charge of +1, it has 2 Y at 2.32 Å and 1 Ag at 2.69 Å, where Se had 1 Ag at 2.61 Å, 2 Y at 2.92 Å and 3 Ba at 3.41 to 3.57 Å (of which 3 Ba are now 4.12 to 4.14 Å away), and lies 1.0 Å off the site. At a charge of −1, it has 2 Y at 2.33 Å and 1 Ba at 2.83 Å, where Se had 1 Ag at 2.61 Å, 2 Y at 2.92 Å and 3 Ba at 3.41 to 3.57 Å (of which 1 Ag is now 3.07 Å away and 2 Ba are now 4.52 Å away), and lies 1.2 Å off the site."]}, "run_times": {"this_property": ["Our DFT code, r²SCAN single point, 2 runs (12 atoms): 15 s (48 k-points) and 25 s (144 k-points) on 4 vCPUs (AMD EPYC).", "Our DFT code, r²SCAN single point with band energies (12 atoms, 48 k-points, bands at 52 k-points): 10 s on 16 vCPUs (AMD EPYC).", "Our DFT code, r²SCAN single point with band energies, 2 runs (12 atoms): 11 s (48 k-points, bands at 8 k-points) and 13 s (81 k-points, bands at 4 k-points) on 4 vCPUs (AMD EPYC).", "Our DFT code, HSE06 single point (12 atoms, 48 k-points): 1.8 min on 16 vCPUs (AMD EPYC).", "Our DFT code, r²SCAN DFPT Γ-point phonons, permittivity and Born charges with their ground state (12 atoms, 81 k-points, further k-points of its own for the field's response): 76 s on 16 vCPUs (AMD EPYC).", "pydefect, finite-size charge corrections, 9 runs: 2 s each on 4 vCPUs, summing to 18 s.", "Its runs, timed or not, include those on the perfect crystal, and any on an element, but not those behind its hull of competing phases."]}}